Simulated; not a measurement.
{"formula": "CaPdGe", "space_group": "P-6m2", "property": "relaxed structure and formation energy", "method": {"name": "r²SCAN", "program": "dft", "known_error": "On alloys and other crystals with few anions or none in our tests, it missed measured formation enthalpies by 0.05 eV per atom and volumes by 1.5% on average. Its competing phases and elements may have used any of our builds. Put on one zero, their energies agreed within 0.13 meV per atom in nine of ten, but about one magnetic run in fifty ended in another state."}, "notes": ["The hull is built from a list of measured and predicted phases of these elements, in the same method. Most of those were relaxed by a learned potential and then loosely by DFT, which in a few left the potential's cell as it was.", "In our tests the cohesive energies of 22 transition metals missed by 0.4 eV per atom on average, and a compound carries its elements' errors in proportion.", "The states at the Fermi level are averaged over about 0.1 eV.", "The formation energy is relative to fcc Ca, fcc Pd (ferromagnetic in r²SCAN, unlike the real metal; the moments lower that metal by about 10 meV per Pd atom) and diamond Ge."], "values": {"formation_energy_eV_per_atom": -0.767, "energy_above_hull_meV_per_atom": 64, "cohesive_energy_eV_per_atom": 4.12, "band_gap_eV": 0.0, "states_at_fermi_level_per_eV_per_atom": 0.47, "unenhanced_sommerfeld_coefficient_mJ_per_K2_per_mol_of_atoms": 1.11, "density_g_per_cm3": 5.81, "volume_Å3_per_atom": 20.86, "magnetic_order": "none", "dimensions_of_bonding": 3, "is_polar": false, "nearest_neighbours_Å": {"Pd–Ge": 2.5, "Ca–Pd": 3.16}, "neighbours": {"Ca": "6 Pd at 3.16 Å and 6 Ge at 3.16 Å", "Pd": "3 Ge at 2.50 Å and 6 Ca at 3.16 Å", "Ge": "3 Pd at 2.50 Å and 6 Ca at 3.16 Å"}, "shortest_distances_of_other_pairs_Å": {"Ca–Ca": 3.84, "Pd–Pd": 3.84, "Ge–Ge": 3.84}, "lowest_mixture_of_other_formulas": [{"formula": "Ca5Pd6Ge6", "space_group": "Im-3m", "share_of_atoms": 0.567, "formation_energy_eV_per_atom": -0.825, "structure_is_from": "the Materials Project"}, {"formula": "Ca4Pd4Ge3", "space_group": "C2/c", "share_of_atoms": 0.367, "formation_energy_eV_per_atom": -0.847, "structure_is_by_analogy": true}, {"formula": "CaGe", "space_group": "Cmcm", "share_of_atoms": 0.067, "formation_energy_eV_per_atom": -0.757, "structure_is_from": "the Materials Project"}], "energy_above_that_mixture_meV_per_atom": 61}, "structure": {"cell": {"a": 4.338, "c": 3.84}, "sites": [["Ca", "1a", 0, 0, 0], ["Pd", "1d", "1/3", "2/3", 0.5], ["Ge", "1f", "2/3", "1/3", 0.5]], "relaxed_in": "r²SCAN", "before_relaxation": {"source": "a calculated one from the Alexandria database", "space_group": "P-6m2", "cell": {"a": 4.382, "c": 3.823}, "sites": [["Ca", "1a", 0, 0, 0], ["Pd", "1d", "1/3", "2/3", 0.5], ["Ge", "1f", "2/3", "1/3", 0.5]]}}, "notes_on_the_results": {"notes": ["DFT reaches this structure both by itself and after a learned potential has taken the relaxation's first steps. No distortion of lower symmetry was looked for, except any that an order of spins or orbitals brings, so the crystal may be unstable against one.", "The crystal lies 64 meV per atom above another structure of this formula, one from OQMD in space group Imm2. That structure has a formation energy of −0.832 eV per atom and 19.8 Å³ per atom, and is listed with 6 atoms in its primitive cell. On its own mesh of k-points, that structure's gap is zero in r²SCAN.", "No lower state came from starting with parallel or opposed spins."]}, "run_times": {"relaxation_and_ground_state": ["The learned potential PET-MAD, first guess at the structure, which DFT may not use (3 atoms): 14 s on 4 vCPUs (AMD EPYC).", "r²SCAN single point, 11 runs: from 6 s (3 atoms, 576 k-points, light settings) to 32 s (6 atoms, 288 k-points, spin-polarised, light settings) on 4 vCPUs (Intel Xeon), summing to 2.5 min.", "r²SCAN relaxation, 4 runs (3 atoms): from 8 s (252 k-points, 4 steps) to 49 s (3,825 k-points, 6 steps) on 4 vCPUs (Intel Xeon), summing to 92 s.", "r²SCAN single point with band energies (3 atoms, 810 k-points, bands at 263 k-points): 8 s on 4 vCPUs (Intel Xeon).", "Together these used 18 vCPU-minutes."]}}